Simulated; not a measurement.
{"formula": "BaAg2CuV2O8", "space_group": "P-1", "property": "pair of antisites", "of": {"defect": "two of Ag, Ba, Cu and V on each other's sites", "charge": 0}, "method": {"name": "r²SCAN supercell, relaxed in a fixed cell", "program": "dft", "known_error": "It wasn't checked against measurement; in our tests larger cells changed it by up to 0.52 eV, and may change it by more where the two atoms aren't neighbours or leave their sites."}, "notes": ["Only the neutral defect was calculated, though in a crystal with a gap a charged one may cost less.", "An element's sites are numbered in the order in which the structure lists them.", "The remaining notes are on the crystal's structure and ground state.", "r²SCAN binds monovalent Cu in oxides too weakly against divalent Cu and the metal, by about 0.1 eV for each Cu atom in our test against measurement. So it makes Cu₂O unstable against CuO and Cu, though the real one is stable.", "r²SCAN can choose the wrong magnetic order, or give one to a crystal that really has none."], "caution": "Some of these results are doubtful; see the notes after them.", "values": {"energy_to_exchange_two_nearby_atoms_eV": null}, "structure": {"cell": {"a": 5.396, "b": 5.629, "c": 14.25, "alpha": 95.94, "beta": 90.85, "gamma": 117.09}, "sites": [["Ag", "2i", 0.2887, 0.5939, 0.0906], ["Ag", "2i", 0.3328, 0.6789, 0.5906], ["Ba", "2i", 0.0527, 0.0715, 0.7521], ["Cu", "1a", 0, 0, 0], ["Cu", "1b", 0, 0, 0.5], ["V", "2i", 0.3344, 0.6741, 0.3723], ["V", "2i", 0.3713, 0.7428, 0.875], ["O", "2i", 0.0746, 0.7512, 0.4153], ["O", "2i", 0.1831, 0.4551, 0.9242], ["O", "2i", 0.2586, 0.3542, 0.3902], ["O", "2i", 0.2811, 0.992, 0.9171], ["O", "2i", 0.2692, 0.1498, 0.1071], ["O", "2i", 0.2848, 0.6697, 0.7583], ["O", "2i", 0.3344, 0.0931, 0.5786], ["O", "2i", 0.3484, 0.7085, 0.2558]], "relaxed_in": "r²SCAN", "starting_structure": "a calculated one from the Materials Project"}, "ground_state": {"method": "r²SCAN", "program": "dft", "energy_above_hull_meV_per_atom": 13, "magnetic_order": "antiferromagnetic"}, "notes_on_the_results": {"notes": ["Those differ slightly, which adds to the error of any difference between the runs, and can by itself fail a check.", "Its energy isn't settled. The relaxation of one of its forms didn't finish, and that may lie lower than the rest. In a supercell of 112 atoms that repeats every 10.8 Å, the calculation gave 1.03 eV for the exchange of Ag1–Cu1 (3.09 Å). A lone swap's energy in this crystal may be very different, so nothing here counts as a value. A learned potential (PET-OMat) finds the crystal itself ready to distort, which may be its own error, so DFT started from the undistorted crystal. Other minima weren't looked for, and one may be lower.", "The remaining notes are on the crystal's structure and ground state.", "Without a U, the gap in r²SCAN of a compound with moments on an open d shell can be several times too narrow."]}, "run_times": {"this_property": ["The learned potential PET-OMat, relaxations of a supercell with an antisite pair (112 atoms, 41 defect positions): 8.5 min on 16 vCPUs (Intel Xeon).", "r²SCAN relaxation in a fixed cell, 40 runs (112 atoms, 4 k-points, spin-polarised): from 72 s (2 steps) to 12 min (36 steps) on 16 vCPUs, summing to 2.8 h.", "r²SCAN single point, 108 runs (spin-polarised): from 36 s (56 atoms, 36 k-points) to 6.0 min (112 atoms, 18 k-points) on 16 vCPUs (AMD EPYC), summing to 2.5 h.", "r²SCAN single point (56 atoms, 8 k-points, spin-polarised): 90 s on 4 vCPUs (Intel Xeon Platinum 8488C).", "r²SCAN relaxation in a fixed cell, 5 runs (112 atoms, 4 k-points, spin-polarised): from 38 min (13 steps) to 1.7 h (27 steps) on 16 vCPUs (AMD EPYC), summing to 6.0 h.", "r²SCAN relaxation in a fixed cell (112 atoms, 4 k-points, spin-polarised, 24 steps): 3.6 h on 32 vCPUs (AMD EPYC).", "r²SCAN single point, 3 runs (112 atoms, 4 k-points, spin-polarised): 3.0 to 5.3 min each on 16 vCPUs (AMD EPYC), summing to 13 min.", "r²SCAN relaxation in a fixed cell, with its SCF unconverged, 4 runs (112 atoms, 4 k-points, spin-polarised): 13 to 17 min each on 16 vCPUs (AMD EPYC), summing to 62 min.", "r²SCAN relaxation in a fixed cell, unfinished, 3 runs (112 atoms, 4 k-points, spin-polarised): 5.0 h each on 32 vCPUs (AMD EPYC), summing to 15 h.", "Together these used 797 vCPU-hours.", "Its runs, timed or not, include those on the perfect crystal."]}}